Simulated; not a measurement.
{"formula": "TlCoPaS3", "space_group": "Cmcm", "property": "lattice thermal conductivity", "of": {"temperature_K": 600}, "method": {"name": "the phonons' Boltzmann equation with three-phonon, four-phonon and isotope scattering but none by electrons or spins, and wave-like tunnelling between branches, on forces from r²SCAN", "program": "The DFT code, phono3py 4.13 and FourPhonon 1.3, with our own scripts for the force constants", "known_error": "In our tests near 300 K, some in PBEsol, crystals that were too anharmonic for this method or had imaginary modes came out at 0.3 to 4 times the measured value."}, "notes": ["The crystal is taken as perfectly ordered, and any mixing of its elements on one kind of site, as in a solid solution, would usually lower the conductivity, and greatly if their masses differ widely.", "An element's sites are numbered in the order in which the structure lists them.", "The supercells' electrons are smeared by 0.2 eV, which weakens any anomaly that comes from the Fermi surface.", "Pa is taken as one isotope, and the defects that radioactive decay leaves in a real crystal, which lower its conductivity, are left out.", "Wavevectors q are in the reciprocal axes of the conventional cell. After ≡ comes the shortest equivalent one.", "The vibrations are calculated without spin–orbit coupling, which can shift them with such heavy atoms.", "The remaining notes are on the crystal's structure and ground state.", "Few compounds of Pa have been made, so a missing competing phase is likelier than usual.", "A partly filled 5f shell has several states in r²SCAN, and a calculation can end in one that is up to 0.1 eV per atom above the lowest, with another gap and another ranking of the magnetic orders.", "r²SCAN puts the filled 5f levels of protactinium too high and the empty ones too low, which can close a gap, and then makes its magnetic order unreliable.", "Without a U, r²SCAN can turn an insulating sulfide or selenide with moments into a metal, as r²SCAN did GaV₄S₈ in our tests, though most such metals had no gap in HSE06 either.", "r²SCAN can give a metal moments that are too large, or that the real one lacks, and can choose the wrong order.", "r²SCAN puts the magnetic metals Cr, Fe and Co too low in energy beside many of their compounds, so this crystal's energy above the hull may be too high."], "caution": "Some of these results are doubtful; see the notes after them.", "structure": {"cell": {"a": 3.804, "b": 14.631, "c": 10.099}, "sites": [["Tl", "4c", 0, 0.2535, 0.25], ["Co", "4c", 0, 0.5332, 0.25], ["Pa", "4a", 0, 0, 0], ["S", "4c", 0, 0.9378, 0.25], ["S", "8f", 0, 0.3757, 0.5669]], "relaxed_in": "r²SCAN", "starting_structure": "a calculated one from the Alexandria database"}, "values": {"conductivity_W_per_m_K": null}, "ground_state": {"method": "r²SCAN", "program": "dft", "energy_above_hull_meV_per_atom": 1, "magnetic_order": "ferrimagnetic", "kind_of_order_is_decided_in_this_method": false}, "notes_on_the_results": {"notes": ["The conductivity isn't settled, since in displacements as large as thermal motion's at 600 K the cubic forces are 30.8% of the harmonic ones, and we trust force constants of the lattice at rest only up to 30%. The fitted force constants give no imaginary phonon.", "Its phonons' widths are on average 11.3% of their frequencies, where we trust this perturbation theory only up to 8%. Without four-phonon scattering, whose calculated rates are unsure once they are so high, the mean width would be 5.6%. The solution itself came to 0.45 W/(m K), as a mean over directions. That and the figures below may be far off, and count as no values. In our tests, crystals that were too anharmonic mostly came out at 0.4 to 0.9 times their measured conductivities, but CuI at 4 times. The force constants were fitted to the forces in 118 randomly displaced supercells, without the long-range forces of Born charges, which need a gap.", "By direction, the solution came to 0.50 W/(m K) along a, 0.18 along b and 0.67 along c.", "The forces are those of the ferrimagnetic state that was calculated, at 0 K. Heat that the spins carry is left out, and so is their scattering of phonons. That scattering would lower the lattice's part, above all where the spins are disordered. In r²SCAN the crystal has no gap, or one of under 0.1 eV. Heat that electrons carry, which is most of a good metal's, is left out, and so is their scattering of phonons. In our test, InAs, InSb and black phosphorus, whose calculated gaps are under 0.1 eV, came within 13% of their measured conductivities. Cu, TiC and θ-TaN came within 15% of the lattice's part in published calculations that have that scattering, but W was 4 times as high. Al was about 2 to 3.5 times as high as published even without it. TiN, HfN, TaC and NbC, which were checked for their high values, were 4 to 9 times as high as published lattice parts.", "The heat capacity is 1.74 MJ/(m³ K). In displacements as large as classical thermal motion's, the cubic forces are 31% of the harmonic ones. The strongest bonds set that figure, which says little of a loosely held atom. Over all the modes, most of which carry little heat, the phonons' widths are on average 11.3% of their frequencies, and would be 5.6% without four-phonon scattering. Four-phonon collisions make 28% of the scattering of those that carry the heat.", "Half of the heat is carried by phonons below 68 cm⁻¹, and nine tenths below 136, in a spectrum that reaches 319 and whose widest gap runs from 152 to 206. Half is carried by free paths of over 2.2 nm, in modes that hold 3.7% of the heat capacity. Half is carried by phonons that are faster than 1.3 km/s, and half by those that live longer than 1.6 ps. These medians follow whichever modes still carry the heat, so more scattering can raise them. Those figures are of the mean over directions. In the worst one, half of the heat is carried by modes that hold 0.05% of the heat capacity, and the carriers' velocities have a median component that way of 1.3 km/s, and their lifetimes a median of 12 ps. In the best, those are 2.7%, 1.2 km/s and 1.5 ps.", "By frequency, in steps of 25 cm⁻¹ from zero, the shares of the heat are 23, 12, 19, 15, 18, 7, 0, 0 and 2%, with 4% above 225. By branch, counted from the lowest at each wavevector, the first 6 carry 10, 6, 9, 1, 3 and 2%, and the other 30 together 70%.", "These are the 8 modes with the largest shares of the heat on this mesh of 750 wavevectors, each with its number of equivalent wavevectors, its frequency, speed and lifetime, and their joint share: branch 3 at q = (0, 1/5, 0), ×2, 12 cm⁻¹, 2.5 km/s, 29 ps, 2.6%; branch 3 at q = (1/15, 0, 0), ×2, 18 cm⁻¹, 2.6 km/s, 12 ps, 1.7%; branch 1 at q = (0, 1/5, 1/5), ×4, 12 cm⁻¹, 1.6 km/s, 13 ps, 1.4%; branch 2 at q = (0, 0, 1/5), ×2, 13 cm⁻¹, 1.8 km/s, 15 ps, 1.2%; branch 3 at q = (1/15, 1/5, 0), ×4, 21 cm⁻¹, 2.4 km/s, 6.2 ps, 1.2%; branch 1 at q = (1/15, 1/5, 0), ×4, 11 cm⁻¹, 1.4 km/s, 16 ps, 1.1%; branch 2 at q = (0, 1/5, 1/5), ×4, 14 cm⁻¹, 1.7 km/s, 8.5 ps, 0.9%; branch 1 at q = (0, 0, 1/5), ×2, 7 cm⁻¹, 1.1 km/s, 25 ps, 0.8%. The modes nearest Γ also stand for the longer waves that the mesh misses, so their shares, and those of the lowest frequencies, depend on the mesh. The four-phonon rates are sampled at random, so the lifetime and share of a mode that is scattered mostly that way can be far off.", "It would be 47% higher without four-phonon scattering, 1% higher with one isotope of each element, and 2% lower by relaxation times, which treat every collision as resisting the flow. Tunnelling between modes gives 20% of it, or 0.09 W/(m K), which is left out of the shares of the heat above. Our own correction for the longest sound waves, which phono3py's mesh samples poorly, gives 5% of the conductivity. In grains of 100 nm, whose walls scatter every phonon, it is 0.43 W/(m K), or 96% as much. That includes 0.09 W/(m K) of tunnelling, which was calculated again with the walls' scattering added to the modes' widths. Of the heat in those grains, tunnelling aside, half is carried below 71 cm⁻¹ and nine tenths below 136, and the lowest three branches carry 22%. With tunnelling, the conductivity within such a grain is 0.48 W/(m K) along a, 0.16 along b and 0.65 along c. Tunnelling isn't calculated again for the mean values without four-phonon scattering and with one isotope of each element, but is held at 0.09 W/(m K).", "By the fitted force constants, the lowest optical mode at Γ is 29 cm⁻¹, moving the atoms mostly along c, with 60% of its kinetic energy on Tl and 26% on Pa; and the lowest mode of the waves that double the cell, at the zone-boundary point q = (1, 0, 0) ≡ (0, 1, 0), is 10 cm⁻¹, moving the atoms mostly along c, with 38% of its kinetic energy on Pa, 37% on Tl and 16% on S (11% on S2). Under 40 cm⁻¹ the fit can be off by tens of cm⁻¹, and can hide a weak instability. A mode can be low because its atoms are heavy, so these shares needn't show which atom is held most loosely.", "At 600 K its phonons are strongly damped. Heat then also shifts their frequencies, which is left out, and can change the value by a third or more.", "In its harmonic spectrum, by frozen waves, a mode at Γ or on the zone's boundary is too soft, beside the calculation's noise, to be sure of its frequency or that it's real.", "The remaining notes are on the crystal's structure and ground state.", "The ground state's moments on protactinium are the spins alone, without the orbital moments that spin–orbit coupling brings. The real moments on protactinium, and their order, may be quite different, or they may vanish.", "The magnetic order is undecided, since the lowest states are too close to rank with confidence."]}, "run_times": {"this_property": ["Drawing of randomly displaced supercells: 1 s on 4 vCPUs (AMD EPYC).", "r²SCAN single point, 122 runs (spin-polarised): from 30 s (60 atoms, 2×2×2 k-mesh) to 6.2 min (60 atoms, 40 k-points) on 16 vCPUs, summing to 4.7 h.", "phono3py and FourPhonon, phonon Boltzmann transport with three-phonon scattering and randomly sampled four-phonon processes, after a fit of force constants to given forces (12 atoms, 750 three-phonon q-points): 3.8 min on 16 vCPUs (AMD EPYC).", "Together these used 76 vCPU-hours."]}}